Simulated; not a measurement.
{"formula": "Hf6Si2B", "space_group": "P-62m", "property": "relaxed structure and formation energy", "method": {"name": "r²SCAN", "program": "dft", "known_error": "On alloys and other crystals with few anions or none in our tests, it missed measured formation enthalpies by 0.05 eV per atom and volumes by 1.5% on average. Its competing phases and elements may have used any of our builds. Put on one zero, their energies agreed within 0.13 meV per atom in nine of ten, but about one magnetic run in fifty ended in another state."}, "notes": ["A learned potential took the relaxation's first steps, and DFT finished it. No distortion of lower symmetry was looked for, except any that an order of spins or orbitals brings, so the crystal may be unstable against one.", "The values with spin–orbit coupling rest on a further run, with no atom moved. All the others leave it out.", "The hull is built from a list of measured and predicted phases of these elements, in the same method. Most of those were relaxed by a learned potential and then loosely by DFT, which in a few left the potential's cell as it was.", "In our tests the cohesive energies of 22 transition metals missed by 0.4 eV per atom on average, and a compound carries its elements' errors in proportion.", "The states at the Fermi level are averaged over about 0.1 eV.", "A label such as Hf1 counts that element's sites, in the structure's order.", "Our list of phases has no other structure of this formula, so none was compared."], "structure": {"cell": {"a": 7.233, "c": 3.543}, "sites": [["Hf", "3f", 0.2402, 0, 0], ["Hf", "3g", 0.5937, 0, 0.5], ["Si", "2c", "1/3", "2/3", 0], ["B", "1b", 0, 0, 0.5]], "relaxed_in": "r²SCAN", "before_relaxation": {"source": "a calculated one from the Alexandria database", "space_group": "P-62m", "cell": {"a": 7.259, "c": 3.554}, "sites": [["Hf", "3f", 0.2401, 0, 0], ["Hf", "3g", 0.5937, 0, 0.5], ["Si", "2c", "1/3", "2/3", 0], ["B", "1b", 0, 0, 0.5]]}}, "values": {"formation_energy_eV_per_atom": -0.646, "energy_above_hull_meV_per_atom": 58, "cohesive_energy_eV_per_atom": 6.61, "band_gap_eV": 0.0, "states_at_fermi_level_per_eV_per_atom": 0.44, "unenhanced_sommerfeld_coefficient_mJ_per_K2_per_mol_of_atoms": 1.04, "density_g_per_cm3": 11.77, "volume_Å3_per_atom": 17.84, "magnetic_order": "none", "formation_energy_with_spin_orbit_eV_per_atom": -0.649, "band_gap_with_spin_orbit_eV": 0.0, "states_at_fermi_level_with_spin_orbit_per_eV_per_atom": 0.46, "dimensions_of_bonding": 3, "is_polar": false, "nearest_neighbours_Å": {"Hf–B": 2.48, "Hf–Si": 2.81}, "neighbours": {"Hf1": "2 B at 2.48 Å (91° apart), 2 Si at 2.81 Å and 10 Hf (2 at 3.01, 6 at 3.11 and 2 at 3.54 Å)", "Hf2": "4 Si at 2.82 Å, 1 B at 2.94 Å and 8 Hf (6 at 3.11 and 2 at 3.54 Å)", "Si": "9 Hf (3 at 2.81 and 6 at 2.82 Å)", "B": "9 Hf (6 at 2.48 and 3 at 2.94 Å)"}, "shortest_distances_of_other_pairs_Å": {"Si–Si": 3.54}, "lowest_mixture_of_other_formulas": [{"formula": "Hf2Si", "space_group": "I4/mcm", "share_of_atoms": 0.667, "formation_energy_eV_per_atom": -0.789, "structure_is_from": "the Materials Project"}, {"formula": "HfB2", "space_group": "P6/mmm", "share_of_atoms": 0.167, "formation_energy_eV_per_atom": -1.07, "structure_is_from": "the Materials Project"}, {"formula": "Hf", "share_of_atoms": 0.167}], "energy_above_that_mixture_meV_per_atom": 58}, "notes_on_the_results": {"notes": ["The formation energy is relative to hcp Hf, diamond Si and α-rhombohedral B.", "The relaxed crystal is itself among the listed phases, one built by analogy with a form of Ti₆Si₂B.", "No lower state came from starting with parallel or opposed spins."]}, "run_times": {"relaxation_and_ground_state": ["The learned potential PET-MAD, first guess at the structure, which DFT may not use (9 atoms): 12 s on 4 vCPUs (AMD EPYC).", "r²SCAN single point, 9 runs: from 14 s (9 atoms, 360 k-points, light settings) to 87 s (18 atoms, 5×5×5 k-mesh, spin-polarised, light settings) on 4 vCPUs (Intel Xeon), summing to 5.8 min.", "r²SCAN single point, 3 runs (18 atoms, 180 k-points, spin-polarised, light settings): 30 to 66 s each on 16 vCPUs, summing to 2.5 min.", "r²SCAN relaxation (9 atoms, 297 k-points, 6 steps): 64 s on 4 vCPUs (Intel Xeon).", "r²SCAN single point with band energies (9 atoms, 396 k-points, bands at 140 k-points): 8 s on 16 vCPUs (AMD EPYC).", "r²SCAN single point with density of states (9 atoms, 128 k-points, 1,024-point k-mesh for the density of states): 34 s on 4 vCPUs (Intel Xeon).", "r²SCAN+SOC single point with density of states (9 atoms, 128 k-points, 1,024-point k-mesh for the density of states): 17 s on 16 vCPUs (AMD EPYC).", "Together these used 77 vCPU-minutes."]}}